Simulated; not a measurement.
{"formula": "Cu2InRuO6", "space_group": "P-1", "property": "refractive index and optical absorption", "method": {"name": "r²SCAN by independent particles, moved to HSE06's gap, without excitons, local fields, phonons or spin–orbit coupling", "program": "dft", "known_error": "We have no test on magnets, and in our tests on 54 other crystals with direct gaps over 1.2 eV, it missed the refractive index measured below the gap by 3% on average."}, "notes": ["Spin–orbit coupling, which is left out, may change the gap and this spectrum.", "The onsets share the error of HSE06's gap. In our tests on 44 magnetic insulators of 3d metals, HSE06 missed the measured gap, mostly an edge of absorption, by 0.7 eV on average, and was usually too wide.", "Coordinates of k are in the reciprocal axes of the conventional cell.", "The remaining notes are on the crystal's structure and ground state.", "r²SCAN binds monovalent Cu in oxides too weakly against divalent Cu and the metal, by about 0.1 eV for each Cu atom in our test against measurement. So it makes Cu₂O unstable against CuO and Cu, though the real one is stable.", "r²SCAN can choose the wrong magnetic order, or give one to a crystal that really has none."], "caution": "Some of these results are doubtful; see the notes after them.", "values": {"refractive_index_at_long_wavelengths": 2.71, "electronic_permittivity": 7.34, "refractive_index_at_589_nm": 3.15, "refractive_index_at_589_nm_by_polarisation": {"at 42° from a": 2.97, "at 54° from b": 3.15, "at 36° from c": 3.33}, "birefringence_at_long_wavelengths": 0.204, "birefringence_at_589_nm": 0.363, "abbe_number": null, "onset_of_direct_absorption_at_1_per_μm_eV": 2.25, "onset_above_band_gap_eV": 0.4, "onset_of_direct_absorption_at_10_per_μm_eV": 2.49, "direct_absorption_at_589_nm_per_μm": 0, "efficiency_of_an_ideal_solar_cell_0.5_μm_thick_by_direct_absorption_percent": 13.6}, "structure": {"cell": {"a": 5.548, "b": 5.71, "c": 7.127, "alpha": 84.6, "beta": 85, "gamma": 87.02}, "sites": [["Cu", "2i", 0.2145, 0.165, 0.2471], ["Cu", "2i", 0.256, 0.6127, 0.9376], ["In", "2i", 0.2521, 0.633, 0.4304], ["Ru", "2i", 0.2396, 0.1903, 0.7666], ["O", "2i", 0.0769, 0.6356, 0.1747], ["O", "2i", 0.1129, 0.8948, 0.8203], ["O", "2i", 0.1188, 0.2515, 0.4986], ["O", "2i", 0.3465, 0.2599, 0.0022], ["O", "2i", 0.3945, 0.5177, 0.6911], ["O", "2i", 0.454, 0.9317, 0.3275]], "relaxed_in": "r²SCAN", "starting_structure": "a calculated one from the Alexandria database"}, "ground_state": {"method": "r²SCAN", "program": "dft", "energy_above_hull_meV_per_atom": 76, "magnetic_order": "ferrimagnetic"}, "notes_on_the_results": {"notes": ["Every transition is moved up by 1.81 eV, which makes the least direct gap 2.24 eV, as in HSE06. The band gap in HSE06 is 1.86 eV, and without a phonon or the flip of a spin nothing is absorbed between the two.", "The transition across r²SCAN's least direct gap, at a point near k = (0.41, 0.3, −0.19), is weak: its Kane energy 2|p|²/m is 0.02 eV, as a mean over polarisations. No transition at that point up to 3.0 eV higher has a mean Kane energy of 1 eV.", "The polarisations' onsets lie close together: their spread, from where one reaches 1 per μm to where all do, is 0.06 eV.", "Up to 9 eV, the mean ε₂, smoothed by 0.1 eV, has peaks of 9.8 at 3.6 eV and 5.1 at 6.7 eV.", "The mean index rises by 0.5233 from 656 to 486 nm, for an Abbe number of 4.1, which doesn't count, since the crystal absorbs at or near those wavelengths.", "Sunlight (AM1.5G) offers 18.1 mA/cm² above the band gap of 1.86 eV, of which a film 500 nm thick on a mirror, with no reflection at its front, absorbs 9.6 by direct transitions. With only the radiative loss of a perfect absorber with that gap, a film's efficiency would be 13.6%. That is as uncertain as the absorption near the edge.", "The shift exceeds the gap that it corrects, so the strength of the absorption near the edge is uncertain. Where that absorption is strong, the index is uncertain too, even at long wavelengths. In a magnet one shift for all transitions is crude, and those within an ion's own shell, which colour many such crystals, are missing.", "HSE06 can hold up moments and open a false gap in a compound of a 4d or 5d metal that is really a metal, as many ruthenates and molybdates are.", "The remaining notes are on the crystal's structure and ground state.", "The crystal's relaxation began in space group C2/c with 20 atoms in the primitive cell, and didn't keep that symmetry.", "Without a U, the gap in r²SCAN of a compound with moments on an open d shell can be several times too narrow.", "The ground state leaves out spin–orbit coupling, which is strong on Ru, and can change or remove the moments, and with them the order and any gap."]}, "run_times": {"this_property": ["HSE06 single point with band energies (20 atoms, 32 k-points, bands at 3 k-points, spin-polarised): 64 s on 16 vCPUs (Intel Xeon).", "r²SCAN single point with independent-particle optics (20 atoms, 192 k-points, 48-point k-mesh for the optics, 167 bands, k·p interpolation between the k-points, spin-polarised): 58 s on 16 vCPUs (AMD EPYC).", "r²SCAN single point with independent-particle optics (20 atoms, 192 k-points, 1 k-point for the optics, 33 empty bands, spin-polarised): 96 s on 16 vCPUs (AMD EPYC).", "Together these used 58 vCPU-minutes."]}}